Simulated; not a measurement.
{"formula": "Ba2Pt4SnSb3", "space_group": "P-4m2", "property": "relaxed structure and formation energy", "method": {"name": "r²SCAN", "program": "our DFT code", "known_error": "On compounds other than oxides and halides in our tests, it missed measured formation enthalpies by 0.06 eV per atom and volumes by 1.6% on average. Its competing phases and elements may have used any of our builds. Put on one zero, their energies agreed within 0.13 meV per atom in nine of ten, but about one magnetic run in fifty ended in another state."}, "notes": ["A learned potential took the relaxation's first steps, and DFT finished it. No distortion of lower symmetry was looked for, except any that an order of spins or orbitals brings, so the crystal may be unstable against one.", "The values with spin–orbit coupling rest on a further run, with no atom moved. All the others leave it out. In our tests on six compounds, our DFT code and VASP differed by 0.01 eV per atom on average in the coupling's effect on the formation energy.", "The hull is built from a list of measured and predicted phases of these elements, in the same method. Most of those were relaxed by a learned potential and then loosely by DFT, which in a few left the potential's cell as it was.", "In our tests the cohesive energies of 22 transition metals missed by 0.4 eV per atom on average, and a compound carries its elements' errors in proportion.", "The states at the Fermi level are averaged over about 0.1 eV.", "A label such as Pt1 counts that element's sites, in the structure's order.", "The formation energy is relative to bcc Ba, fcc Pt, grey Sn and rhombohedral Sb.", "Our list of phases has no other structure of this formula, so none was compared.", "r²SCAN puts grey tin, the reference for Sn, about 0.1 eV per atom too far below white tin, the metal (against the real difference in Mehl et al., arXiv:2010.07168). So a metal's formation energy can be about 0.1 eV too high for each Sn atom, as our fit to measured intermetallics also finds, with a wide scatter. That changes its energy above the hull only where elemental Sn is a competing phase."], "values": {"formation_energy_eV_per_atom": -0.887, "energy_above_hull_meV_per_atom": 11, "cohesive_energy_eV_per_atom": 4.66, "band_gap_eV": 0.0, "states_at_fermi_level_per_eV_per_atom": 0.47, "unenhanced_sommerfeld_coefficient_mJ_per_K2_per_mol_of_atoms": 1.12, "density_g_per_cm3": 10.54, "volume_Å3_per_atom": 24.24, "magnetic_order": "none", "formation_energy_with_spin_orbit_eV_per_atom": -0.856, "band_gap_with_spin_orbit_eV": 0.0, "states_at_fermi_level_with_spin_orbit_per_eV_per_atom": 0.46, "dimensions_of_bonding": 3, "is_polar": false, "nearest_neighbours_Å": {"Pt–Sb": 2.71, "Pt–Sn": 2.71, "Ba–Pt": 3.54}, "neighbours": {"Ba": "8 Pt (4 at 3.54 and 4 at 3.66 Å), 6 Sb (4 at 3.61 and 2 at 3.62 Å) and 2 Sn at 3.62 Å [1 more Sb at 3.92 Å]", "Pt1 and Pt2": "4 Sb at 2.72 Å, 4 Pt at 3.37 Å and 4 Ba at 3.54 Å", "Pt3": "2 Sn at 2.71 Å, 3 Sb (2 at 2.71 and 1 at 2.72 Å) and 4 Ba at 3.66 Å", "Sn": "4 Pt at 2.71 Å, 4 Sb at 3.37 Å and 4 Ba at 3.62 Å", "Sb1": "4 Pt at 2.71 Å, 4 Sn at 3.37 Å and 4 Ba at 3.62 Å", "Sb2": "5 Pt at 2.72 Å and 4 Ba at 3.61 Å [1 more Ba at 3.92 Å]"}, "lowest_mixture_of_other_formulas": [{"formula": "BaPt2Sb2", "space_group": "C2/m", "share_of_atoms": 0.5, "formation_energy_eV_per_atom": -0.897, "structure_is_from": "our own calculations"}, {"formula": "BaPtSb", "space_group": "P-6m2", "share_of_atoms": 0.3, "formation_energy_eV_per_atom": -1.094, "structure_is_from": "the Materials Project"}, {"formula": "PtSn", "space_group": "P6_3/mmc", "share_of_atoms": 0.2, "formation_energy_eV_per_atom": -0.607, "structure_is_from": "the Materials Project"}], "energy_above_that_mixture_meV_per_atom": 11}, "structure": {"cell": {"a": 4.767, "c": 10.666}, "sites": [["Ba", "2g", 0, 0.5, 0.245], ["Pt", "1a", 0, 0, 0], ["Pt", "1b", 0.5, 0.5, 0], ["Pt", "2g", 0, 0.5, 0.6218], ["Sn", "1c", 0.5, 0.5, 0.5], ["Sb", "1d", 0, 0, 0.5], ["Sb", "2g", 0, 0.5, 0.8771]], "relaxed_in": "r²SCAN", "before_relaxation": {"source": "a calculated one from the Alexandria database", "space_group": "P-4m2", "cell": {"a": 4.793, "c": 10.777}, "sites": [["Ba", "2g", 0, 0.5, 0.244], ["Pt", "1a", 0, 0, 0], ["Pt", "1b", 0.5, 0.5, 0], ["Pt", "2g", 0, 0.5, 0.6242], ["Sn", "1c", 0.5, 0.5, 0.5], ["Sb", "1d", 0, 0, 0.5], ["Sb", "2g", 0, 0.5, 0.8768]]}}, "notes_on_the_results": {"notes": ["No lower state came from starting with parallel or opposed spins."]}, "run_times": {"relaxation_and_ground_state": ["The learned potential PET-MAD, first guess at the structure, which DFT may not use (10 atoms): 10 s on 4 vCPUs (Intel Xeon).", "Our DFT code, r²SCAN single point, 8 runs: from 10 s (10 atoms, 75 k-points, spin-polarised) to 58 s (20 atoms, 64 k-points, spin-polarised, light settings) on 4 vCPUs (AMD EPYC), summing to 3.1 min.", "Our DFT code, r²SCAN single point (20 atoms, 64 k-points, spin-polarised, light settings): 21 s on 16 vCPUs (AMD EPYC).", "Our DFT code, r²SCAN relaxation, 2 runs (10 atoms): 14 s (192 k-points, 4 steps) and 17 s (384 k-points, 3 steps) on 16 vCPUs (AMD EPYC).", "Our DFT code, r²SCAN single point with band energies (10 atoms, 192 k-points, bands at 121 k-points): 21 s on 16 vCPUs (AMD EPYC).", "Our DFT code, r²SCAN single point with density of states (10 atoms, 72 k-points, 576-point k-mesh for the density of states): 38 s on 4 vCPUs (AMD EPYC).", "Our DFT code, r²SCAN+SOC single point with density of states (10 atoms, 72 k-points, 576-point k-mesh for the density of states): 33 s on 16 vCPUs (AMD EPYC).", "Together these used 44 vCPU-minutes."]}}